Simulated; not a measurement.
{"formula": "K3In3RhO8", "space_group": "R-3m", "property": "relaxed structure and formation energy", "method": {"name": "r²SCAN", "program": "dft", "known_error": "On oxides and halides in our tests, it missed measured formation enthalpies by 0.07 eV per atom and volumes by 1% on average. Its competing phases and elements may have used any of our builds. Put on one zero, their energies agreed within 0.13 meV per atom in nine of ten, but about one magnetic run in fifty ended in another state."}, "notes": ["A learned potential took the relaxation's first steps, and DFT finished it. No distortion of lower symmetry was looked for, except any that an order of spins or orbitals brings, so the crystal may be unstable against one.", "The hull is built from a list of measured and predicted phases of these elements, in the same method. Most of those were relaxed by a learned potential and then loosely by DFT, which in a few left the potential's cell as it was.", "In our tests the cohesive energies of 22 transition metals missed by 0.4 eV per atom on average, and a compound carries its elements' errors in proportion.", "A label such as O1 counts that element's sites, in the structure's order.", "The formation energy is relative to bcc K, tetragonal In, fcc Rh and O₂ molecules.", "Our list of phases has no other structure of this formula, so none was compared.", "The calculation leaves out spin–orbit coupling, which is strong on Rh, and can change or remove the moments, and with them the order and any gap.", "r²SCAN can choose the wrong magnetic order, or give one to a crystal that really has none."], "caution": "Some of these results are doubtful; see the notes after them.", "values": {"formation_energy_eV_per_atom": -1.636, "energy_above_hull_meV_per_atom": 18, "cohesive_energy_eV_per_atom": 4.16, "band_gap_eV": 0.19, "gap_is_direct": false, "least_direct_gap_eV": 0.26, "density_g_per_cm3": 5.14, "volume_Å3_per_atom": 14.93, "magnetic_order": "ferromagnetic", "kind_of_order_is_decided_in_this_method": false, "net_moment_μB_per_formula_unit": 1.0, "dimensions_of_bonding": 3, "is_polar": false, "nearest_neighbours_Å": {"Rh–O": 2.04, "In–O": 2.18, "K–O": 2.71}, "neighbours": {"K": "6 O at 2.71 Å", "In": "6 O (2 at 2.18 and 4 at 2.21 Å) [InO₆ octahedron, angles 77 to 103°]", "Rh": "6 O at 2.04 Å [RhO₆ octahedron, angles 85 to 95°]", "O1": "3 In at 2.18 Å and 3 K at 2.71 Å", "O2": "1 Rh at 2.04 Å, 2 In at 2.21 Å and 2 K at 2.71 Å"}, "shortest_distances_of_other_pairs_Å": {"K–K": 3.24, "In–In": 3.24, "In–Rh": 3.24, "K–In": 3.6, "K–Rh": 3.6}, "lowest_mixture_of_other_formulas": [{"formula": "KInO2", "space_group": "R-3m", "share_of_atoms": 0.622, "formation_energy_eV_per_atom": -1.816, "structure_is_from": "the Materials Project"}, {"formula": "K2Rh3O7", "space_group": "Pnma", "share_of_atoms": 0.267, "formation_energy_eV_per_atom": -1.196, "structure_is_by_analogy": true}, {"formula": "In2O3", "space_group": "Ia-3", "share_of_atoms": 0.111, "formation_energy_eV_per_atom": -1.851, "structure_is_from": "the Materials Project"}], "energy_above_that_mixture_meV_per_atom": 18}, "structure": {"cell": {"a": 6.484, "c": 18.445}, "sites": [["K", "9d", 0.5, 0, 0.5], ["In", "9e", 0.5, 0, 0], ["Rh", "3a", 0, 0, 0], ["O", "6c", 0, 0, 0.2726], ["O", "18h", 0.1549, 0.8451, 0.0575]], "relaxed_in": "r²SCAN", "before_relaxation": {"source": "a calculated one from the Alexandria database", "space_group": "R-3m", "cell": {"a": 6.583, "c": 18.661}, "sites": [["K", "9d", 0.5, 0, 0.5], ["In", "9e", 0.5, 0, 0], ["Rh", "3a", 0, 0, 0], ["O", "6c", 0, 0, 0.2722], ["O", "18h", 0.1548, 0.8452, 0.0577]]}}, "notes_on_the_results": {"notes": ["Another state ties with parallel spins, which are shown by convention.", "The lowest orders that were compared lie within 1 meV per magnetic atom of each other, so in this method the crystal would order only below about 10 K, if at all, unless other pairs of spins couple more strongly.", "Through its 6 O, In shares edges with 4 In and 2 Rh. Through its 6 O, Rh shares edges with 6 In. That count leaves out K.", "The magnetic order is undecided, since the lowest states are too close to rank with confidence.", "The gap depends on the order: in r²SCAN and on the same k-points, another state, with opposed spins and no net moment, has a gap that is 0.10 eV wider.", "The band gap is indirect, from the zone-boundary point k = (0, 0, 1.5) to Γ. Both edges of the gap belong to the minority spin. The least direct gap within one spin lies at Γ. Here k is in the reciprocal axes of the conventional cell.", "Without a U, the gap in r²SCAN of a compound with moments on an open d shell can be several times too narrow."]}, "run_times": {"relaxation_and_ground_state": ["The learned potential PET-MAD, first guess at the structure, which DFT may not use (15 atoms): 14 s on 4 vCPUs (AMD EPYC).", "r²SCAN single point, 5 runs (15 atoms): from 8 s (108 k-points, light settings) to 17 s (128 k-points, spin-polarised, light settings) on 4 vCPUs (Intel Xeon), summing to 68 s.", "r²SCAN single point, 5 runs (spin-polarised): from 5 s (30 atoms, 49 k-points, light settings) to 22 s (30 atoms, 100 k-points) on 16 vCPUs, summing to 66 s.", "r²SCAN relaxation (15 atoms, 108 k-points, spin-polarised, 6 steps): 11 s on 16 vCPUs (Intel Xeon).", "r²SCAN single point with band energies, 3 runs (15 atoms, 200 k-points, spin-polarised): from 15 s (bands at 19 k-points) to 30 s (bands at 90 k-points) on 16 vCPUs (Intel Xeon), summing to 63 s.", "Together these used 43 vCPU-minutes."]}}